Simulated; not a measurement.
{"formula": "LaPtZn2Ga", "space_group": "Imm2", "property": "relaxed structure and formation energy", "method": {"name": "r²SCAN", "program": "dft", "known_error": "On alloys and other crystals with few anions or none in our tests, it missed measured formation enthalpies by 0.05 eV per atom and volumes by 1.5% on average. Its competing phases and elements may have used any of our builds. Put on one zero, their energies agreed within 0.13 meV per atom in nine of ten, but about one magnetic run in fifty ended in another state."}, "notes": ["The values with spin–orbit coupling rest on a further run, with no atom moved. All the others leave it out.", "The hull is built from a list of measured and predicted phases of these elements, in the same method. Most of those were relaxed by a learned potential and then loosely by DFT, which in a few left the potential's cell as it was.", "In our tests the cohesive energies of 22 transition metals missed by 0.4 eV per atom on average, and a compound carries its elements' errors in proportion.", "The states at the Fermi level are averaged over about 0.1 eV.", "A label such as Zn1 counts that element's sites, in the structure's order.", "The formation energy is relative to double hcp La, fcc Pt, hcp Zn and α-Ga.", "Our list of phases has no other structure of this formula, so none was compared."], "values": {"formation_energy_eV_per_atom": -0.716, "energy_above_hull_meV_per_atom": 52, "cohesive_energy_eV_per_atom": 3.79, "band_gap_eV": 0.0, "states_at_fermi_level_per_eV_per_atom": 0.64, "unenhanced_sommerfeld_coefficient_mJ_per_K2_per_mol_of_atoms": 1.51, "density_g_per_cm3": 9.07, "volume_Å3_per_atom": 19.58, "magnetic_order": "none", "formation_energy_with_spin_orbit_eV_per_atom": -0.707, "band_gap_with_spin_orbit_eV": 0.0, "states_at_fermi_level_with_spin_orbit_per_eV_per_atom": 0.64, "dimensions_of_bonding": 3, "is_polar": true, "nearest_neighbours_Å": {"Pt–Zn": 2.51, "Pt–Ga": 2.55, "Zn–Zn": 2.55, "La–Pt": 3.27}, "neighbours": {"La": "4 Pt at 3.27 Å, 8 Zn (4 at 3.28, 2 at 3.42 and 2 at 3.43 Å) and 4 Ga (2 at 3.40 and 2 at 3.45 Å)", "Pt": "3 Zn (1 at 2.51 and 2 at 2.58 Å), 2 Ga at 2.55 Å and 4 La at 3.27 Å", "Zn1": "1 Pt at 2.51 Å, 2 Zn at 2.55 Å, 2 Ga at 2.58 Å and 4 La at 3.28 Å", "Zn2": "2 Zn at 2.55 Å, 2 Pt at 2.58 Å, 4 Ga at 3.03 Å and 4 La (2 at 3.42 and 2 at 3.43 Å) [distorted cuboctahedron]", "Ga": "2 Pt at 2.55 Å, 6 Zn (2 at 2.58 and 4 at 3.03 Å) and 4 La (2 at 3.40 and 2 at 3.45 Å) [distorted cuboctahedron]"}, "lowest_mixture_of_other_formulas": [{"formula": "LaPt2Zn4", "space_group": "P4_2/mnm", "share_of_atoms": 0.35, "formation_energy_eV_per_atom": -0.74, "structure_is_from": "Alexandria"}, {"formula": "LaZn2Ga2", "space_group": "I4/mmm", "share_of_atoms": 0.333, "formation_energy_eV_per_atom": -0.59, "structure_is_from": "Alexandria"}, {"formula": "La3Pt4Zn4", "space_group": "Immm", "share_of_atoms": 0.183, "formation_energy_eV_per_atom": -0.963, "structure_is_from": "the Materials Project"}, {"formula": "LaPtGa2", "space_group": "Cmcm", "share_of_atoms": 0.133, "formation_energy_eV_per_atom": -1.013, "structure_is_by_analogy": true}], "energy_above_that_mixture_meV_per_atom": 52}, "structure": {"cell": {"a": 4.265, "b": 4.292, "c": 10.696}, "sites": [["La", "2a", 0, 0, 0], ["Pt", "2a", 0, 0, 0.3838], ["Zn", "2a", 0, 0, 0.6187], ["Zn", "2b", 0, 0.5, 0.2499], ["Ga", "2b", 0, 0.5, 0.7531]], "relaxed_in": "r²SCAN", "before_relaxation": {"source": "a calculated one from the Alexandria database", "space_group": "Imm2", "cell": {"a": 4.133, "b": 4.338, "c": 11.171}, "sites": [["La", "2a", 0, 0, 0], ["Pt", "2a", 0, 0, 0.3882], ["Zn", "2a", 0, 0, 0.6158], ["Zn", "2b", 0, 0.5, 0.2551], ["Ga", "2b", 0, 0.5, 0.7502]]}}, "notes_on_the_results": {"notes": ["DFT reaches this structure both by itself and after a learned potential has taken the relaxation's first steps. No distortion of lower symmetry was looked for, except any that an order of spins or orbitals brings, so the crystal may be unstable against one.", "No lower state came from starting with parallel or opposed spins."]}, "run_times": {"relaxation_and_ground_state": ["The learned potential PET-MAD, first guess at the structure, which DFT may not use (5 atoms): 13 s on 4 vCPUs (AMD EPYC).", "r²SCAN single point, 10 runs: from 7 s (5 atoms, 320 k-points, light settings) to 24 s (10 atoms, 160 k-points, spin-polarised, light settings) on 4 vCPUs (AMD EPYC), summing to 2.4 min.", "r²SCAN single point, 3 runs (10 atoms, spin-polarised, light settings): from 15 s (216 k-points) to 17 s (256 k-points) on 16 vCPUs (AMD EPYC), summing to 49 s.", "r²SCAN relaxation, 2 runs (5 atoms): 13 s (147 k-points, 5 steps) and 30 s (432 k-points, 6 steps) on 4 vCPUs (AMD EPYC).", "r²SCAN single point with band energies (5 atoms, 480 k-points, bands at 331 k-points): 26 s on 4 vCPUs (AMD EPYC).", "r²SCAN single point with density of states (5 atoms, 243 k-points, 1,944-point k-mesh for the density of states): 17 s on 4 vCPUs (AMD EPYC).", "r²SCAN+SOC single point with density of states (5 atoms, 243 k-points, 1,944-point k-mesh for the density of states): 22 s on 16 vCPUs (AMD EPYC).", "Together these used 35 vCPU-minutes."]}}